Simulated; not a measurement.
{"formula": "SrZnPH", "space_group": "P4/nmm", "property": "effective masses", "method": {"name": "r²SCAN without spin–orbit coupling or phonons, as the bare bands' conductivity masses, averaged over each edge's carriers at 300 K", "program": "The DFT code and BoltzTraP2 26.3.1", "known_error": "In our tests against HSE06 with spin–orbit coupling, r²SCAN's mean masses were 8% off for the electrons of 12 semiconductors and 13% off for the holes of nine, which were mostly too light."}, "notes": ["A carrier's mass is the harmonic mean over directions.", "The distance to the next band is the least at one k-point, among the states within 0.1 eV of the edge.", "Spin–orbit coupling splits a degenerate valence top, and can make the holes' density-of-states mass lighter.", "Values are capped at 50 mₑ. A heavier mass is only rough, and the interpolation's noise can make it far too light.", "The remaining notes are on the crystal's structure and ground state.", "The gap in r²SCAN is typically 20 to 30% too narrow, by our tests."], "caution": "The crystal's structure or ground state is in some doubt; see the notes after the results.", "values": {"electron_mass_mₑ": 0.25, "electron_masses_by_direction_mₑ": {"in the ab plane": 0.19, "along c": 0.82}, "electron_density_of_states_mass_mₑ": 0.3, "effective_density_of_conduction_states_at_300_K_per_cm3": 4.2e+18, "conduction_bottom_at": "Z", "distance_to_the_next_conduction_band_eV": 0.91, "hole_mass_mₑ": 0.89, "hole_masses_by_direction_mₑ": {"in the ab plane": 0.6, "along c": "over 50"}, "hole_density_of_states_mass_mₑ": 4.2, "effective_density_of_valence_states_at_300_K_per_cm3": 2.2e+20, "valence_top_at": "Z", "distance_to_the_next_valence_band_eV": 0.0}, "structure": {"origin_choice": 2, "cell": {"a": 4.009, "c": 8.894}, "sites": [["Sr", "2c", 0.25, 0.25, 0.3408], ["Zn", "2a", 0.75, 0.25, 0], ["P", "2c", 0.25, 0.25, 0.8367], ["H", "2b", 0.75, 0.25, 0.5]], "relaxed_in": "r²SCAN", "starting_structure": "a calculated one, made by putting other elements into a structure from the Materials Project or the Crystallography Open Database and relaxing it with the learned potential PET-OMat"}, "ground_state": {"method": "r²SCAN", "program": "dft", "energy_above_hull_meV_per_atom": 48, "magnetic_order": "none"}, "notes_on_the_results": {"notes": ["Holes, whose edge lies at Z: 0.60 mₑ in the ab plane and 55 along c, with a harmonic mean of 0.89. Their density-of-states mass, with all bands and valleys, is 4.21 mₑ. Two bands meet at the edge, to within 5 meV.", "The remaining notes are on the crystal's structure and ground state.", "The crystal lies 48 meV per atom above another structure of this formula, one from Alexandria in space group P6_3mc."]}, "run_times": {"this_property": ["r²SCAN single point with band energies, 3 runs (8 atoms, 64 k-points): from 6 s (bands at 1 k-point) to 14 s (bands at 116 k-points) on 4 vCPUs (Intel Xeon), summing to 28 s.", "r²SCAN single point with band energies, 4 runs (8 atoms, 64 k-points): from 5 s (bands at 320 k-points) to 10 s (bands at 251 k-points) on 16 vCPUs, summing to 30 s.", "BoltzTraP2, band interpolation and Boltzmann transport (8 atoms, 4 bands, 642 irreducible k-points): 22 s on 4 vCPUs (AMD EPYC).", "Together these used 11 vCPU-minutes."]}}